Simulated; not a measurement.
{"formula": "Y4Co3", "space_group": "R-3m", "property": "electric field gradients and quadrupole couplings", "method": {"name": "r²SCAN", "program": "dft", "known_error": "In our tests on 74 crystals, none a known magnet or with a U, 83 quadrupole couplings lay typically 10% from the measured ones, but small ones can be far off, and in four salts with nearly degenerate d orbitals Fe's Mössbauer splittings were mostly 1.6 to 3 times too large."}, "notes": ["The gradients are for atoms at rest. Vzz is the tensor's principal value of largest size. A coupling is the size of eQVzz/h, for the isotope's tabulated quadrupole moment Q (Stone, IAEA, INDC(NDS)-0833, 2021). A site's number counts its element's sites in the structure's order.", "The gradients are those of the magnetic state, whose order, uneven filling of the orbitals or slight distortion can give a site a gradient or an asymmetry that the structure's symmetry forbids. Where it makes a site's atoms differ, the largest is given. An NQR line leaves out the hyperfine field of that order, which would split it.", "The remaining notes are on the crystal's structure and ground state.", "r²SCAN puts the magnetic metals Cr, Fe and Co too low in energy beside many of their compounds, so one that has been made can seem unstable, most of all where that element is among its competing phases.", "r²SCAN can give a metal moments that are too large, or that the real one lacks, and can choose the wrong order."], "caution": "Some of these results are doubtful; see the notes after them.", "values": {"sites": {"Y1": {"Vzz_1e21_V_per_m2": -4.11, "asymmetry": 0.34}, "Y2": {"Vzz_1e21_V_per_m2": 4.24, "asymmetry": 0.52}, "Co1": {"Vzz_1e21_V_per_m2": -1.96, "asymmetry": 0.21, "Vzz_axis": "at 61° to its shortest bond (to Y)", "isotope": "59Co", "quadrupole_coupling_size_MHz": 19.9, "highest_NQR_line_MHz": 4.24}, "Co2": {"Vzz_1e21_V_per_m2": -0.16, "asymmetry": 0.31, "Vzz_axis": "at 14° to its shortest bond (to Y)", "isotope": "59Co", "quadrupole_coupling_size_MHz": 1.67, "highest_NQR_line_MHz": 0.354}}}, "structure": {"cell": {"a": 4.764, "c": 23.236}, "sites": [["Y", "6c", 0, 0, 0.1252], ["Y", "6c", 0, 0, 0.376], ["Co", "3a", 0, 0, 0], ["Co", "6c", 0, 0, 0.2525]], "relaxed_in": "r²SCAN", "starting_structure": "a guess, made by putting other elements into a known structure and scaling its cell"}, "ground_state": {"method": "r²SCAN", "program": "dft", "energy_above_hull_meV_per_atom": 95, "magnetic_order": "antiferromagnetic"}, "notes_on_the_results": {"notes": ["At Co2, a coarser mesh of k-points changes the gradient by 6%.", "By Löwdin's projections, Co1's d orbitals hold 7.86 electrons, and dxy + dx²−y² − (dxz + dyz)/2 − dz² is −0.01, with z along the axis of Vzz; Co2's d orbitals hold 7.89 electrons, and dxy + dx²−y² − (dxz + dyz)/2 − dz² is −0.02, with z along the axis of Vzz. These counts move charge from anions to cations, so they compare only between sites with like neighbours, and to about 0.03 electron. A positive imbalance makes Vzz more positive, but uneven p orbitals, which aren't counted, often outweigh it.", "At Y1 and Y2, a coarser mesh of k-points may change the gradient by up to a quarter, or by 0.04 × 10²¹ V/m² where it is small.", "The remaining notes are on the crystal's structure and ground state.", "In its magnetic order, a distortion strains the crystal by up to 1.0% and shifts atoms by up to 0.03 Å, which is averaged out in the structure that is given."]}, "run_times": {"this_property": ["r²SCAN single point with electric field gradients, 2 runs (14 atoms, spin-polarised): 31 s (288 k-points) and 60 s (600 k-points) on 16 vCPUs (AMD EPYC).", "r²SCAN single point (14 atoms, 288 k-points, spin-polarised): 36 s on 16 vCPUs (AMD EPYC).", "Together these used 34 vCPU-minutes."]}}